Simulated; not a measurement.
{"property": "binding energies and charge levels of a defect pair", "host": "germanium", "formula": "Ge", "space_group": "Fd-3m", "defect": "Al on a site of Ge next to an interstitial F", "symbol": "Al_Ge–F_i", "method": "The defects' values and the gaps are calculated by DFT, and not measured. The main ones are the hybrid HSE06's, with r²SCAN's beside them where those were obtained. The program is the DFT code, a plane-wave PAW code, at 420 eV, with one mean-value k-point in each supercell. In every functional the cell is held at r²SCAN's lattice, and the host's sites and the distances between them are r²SCAN's. At each charge r²SCAN relaxed many starts in the small cell (sites, bonds made or broken, spins and random moves), and the best of those in the main cell. HSE06 then relaxed the best few at the charges that might be stable, with further starts where a carrier might settle on one atom. In the main cell the lowest states' energies add r²SCAN's change from that k-point to a 2×2×2 mesh. Charged cells have Kumagai and Oba's correction (Phys. Rev. B 89, 195205), by our own code, with the static permittivity. Band edges are the perfect crystal's in the same functional, a hybrid's from a coarse mesh plus r²SCAN's change to a fine one, and they aren't shifted to the measured gap. As a check of the size, r²SCAN's lowest structures were relaxed again in the large cell. There is no spin–orbit coupling, dispersion term or vibrational energy. Each run's spin is collinear and fixed. Open shells with no net spin were tried only on dangling bonds in a covalent crystal, or where some moments had turned over by themselves. Holes on separate anions were mostly tried only with parallel spins, so their net spin is undecided.", "known_error": "Against 60 measured levels of pairs, most of them in Si and none a deep one in an oxide, this method's HSE06 missed by 0.09 eV on average and by at most 0.42, so close levels or spins may be in the wrong order, and 14 of the 60 came out metastable or at or beyond a band's edge. Against 18 measured binding energies HSE06 missed by 0.21 eV on average and by at most 0.74, nearly always binding too strongly. Other functionals' values weren't checked against measurements. Levels in wide-gap oxides and nitrides are probably less sure, since they move with the share of exact exchange. The large cell moved about 95% of r²SCAN's levels and bindings by 0.09 eV or less, though it tends to move a layered host's further. Searching 61 defects again, with three times the random moves, found a lower state in HSE06 for 5 of them, by 0.2 to 0.5 eV, and at 7 of 183 stable charges.", "definitions": "The two parts are nearest neighbours of their kinds of site, and an interstitial lies beside its partner or on an atom beside it. A binding energy is the separate parts' energy less the pair's, so it's positive where they attract. At a fixed charge the parts share it in the cheapest way that their counted states allow, which may leave a hole (h⁺) or an electron (e⁻) to the crystal. At a given Fermi level each has its own stable charge, and electrons come and go at that level. A neutral defect is the lowest of its neutral state and its charged ones with their carriers given to the crystal, at the band's edge or self-trapped. Each charge has the lowest sites, shape and spin that were found for it, so a level may join states on unlike sites. Levels are thermodynamic. Stable charges, structures and unlabelled values are HSE06's. A level at or just beyond an edge is of a localised state, and may lie inside the real gap, above all where HSE06's is too narrow. Another functional's values are for the same charges, from its own valence band, and may lie outside its own gap. They're left out where no such state was obtained in it, or its lowest isn't counted. A state isn't counted if a carrier has over 30% of its weight spread on the far half of the atoms, so shallow, hydrogen-like levels are missing, and such a donor or acceptor shows as charged across the gap. Nor is one in which the host breaks down at an extreme charge, by joining its anions with more holes than the parts bring or by further atoms leaving their sites, though most that have a milder charge's shape do count, as do most pairs with v_O at +2. Such states weren't searched in full. A state's energy is its cell's less the perfect cell's, with its electrons exchanged at the valence band's top and no reservoir for its atoms. Its nearest atoms are in Å from its middle. An atom's moment is the spin in its share of the cell, which can be a neighbour's dangling bond's. A small v is a vacancy.", "notes_with_values_in_HSE06_unless_they_name_another_method": [], "band_gap_eV": {"HSE06": 0.75, "r2SCAN": 0.35}, "binding_energies": {"at_fixed_charge": [{"reaction": "Al_Ge(-1) + F_i(+1) → Al_Ge–F_i(0)", "binding_eV": {"HSE06": 1.22, "r2SCAN": 1.23, "r2SCAN_in_the_large_cell": 1.23}}, {"reaction": "Al_Ge(-1) + F_i(-1) → Al_Ge–F_i(-2)", "binding_eV": {"HSE06": 0.33, "r2SCAN": 0.37, "r2SCAN_in_the_large_cell": 0.36}}], "by_fermi_level_in_HSE06": [{"fermi_level": "the valence band's top", "reaction": "Al_Ge(-1) + F_i(+1) → Al_Ge–F_i(0)", "binding_eV": {"HSE06": 1.22}}, {"fermi_level": "mid-gap", "reaction": "Al_Ge(-1) + F_i(-1) → Al_Ge–F_i(0) + 2 e⁻", "binding_eV": {"HSE06": 0.72}}, {"fermi_level": "the conduction band's bottom", "reaction": "Al_Ge(-1) + F_i(-1) → Al_Ge–F_i(-2)", "binding_eV": {"HSE06": 0.33}}], "between_neutral_defects_in_HSE06": {"binding_eV": {"HSE06": 1.47}, "with_their_carriers_in_the_crystal": ["Al_Ge(-1)", "F_i(-1)"]}}, "stable_charges_in_HSE06": [0, -2], "charge_transition_levels": [{"transition": "(0/-2)", "above_valence_band_eV": {"HSE06": 0.57, "r2SCAN": 0.35, "r2SCAN_in_the_large_cell": 0.35}, "below_conduction_band_in_HSE06_eV": 0.18}], "parts_alone": {"Al_Ge": {"stable_charges_in_HSE06": [-1], "charge_transition_levels": []}, "F_i": {"stable_charges_in_HSE06": [1, -1], "charge_transition_levels": [{"transition": "(+1/-1)", "above_valence_band_eV": {"HSE06": 0.12, "r2SCAN": -0.09, "r2SCAN_in_the_large_cell": -0.08}, "below_conduction_band_in_HSE06_eV": 0.63}]}}, "states": [{"method": "HSE06, with r²SCAN's change to the finer mesh in its energy", "charge": 0, "stable_for_fermi_levels_eV": [0.0, 0.57], "net_spin_μB": 0, "structure": "One Al lies 0.47 Å from a 4-fold site of Ge, with 1 F at 1.75 Å and 3 Ge at 2.42 to 2.43 Å. One F lies between the sites, with 1 Al at 1.75 Å and 1 Ge at 1.89 Å. Those two atoms are 1.75 Å apart.", "energy_eV": {"HSE06": 2950.306}, "of_which_Kumagai_Oba_correction_eV": 0, "nearest_atoms": ["Al 0.61 0.46 0.43", "F -0.61 -0.46 -0.43", "Ge -1.46 -1.62 -1.66", "Ge 1.85 -1.24 1.63", "Ge -1.04 1.73 1.68", "Ge 1.84 1.66 -1.28", "Ge -2.61 -2.79 0.15", "Ge -2.60 0.19 -2.81", "Ge 0.39 -2.73 -2.77"]}, {"method": "HSE06, with r²SCAN's change to the finer mesh in its energy", "charge": -2, "stable_for_fermi_levels_eV": [0.57, 0.75], "net_spin_μB": 0, "structure": "One Al lies 0.39 Å from a 4-fold site of Ge, with 1 F at 1.80 Å and 4 Ge at 2.45 to 2.60 Å. One F lies between the sites, with 1 Al at 1.80 Å and 9 Ge at 2.59 to 2.97 Å. Those two atoms are 1.80 Å apart.", "energy_eV": {"HSE06": 2951.437}, "of_which_Kumagai_Oba_correction_eV": 0.282, "nearest_atoms": ["Al -0.52 -0.52 0.52", "F 0.52 0.52 -0.52", "Ge 0.68 0.68 2.29", "Ge -2.29 0.68 -0.68", "Ge 0.68 -2.29 -0.68", "Ge 2.09 -0.82 -2.09", "Ge -0.82 2.09 -2.09", "Ge 2.09 2.09 0.82", "Ge -2.02 -2.02 2.02", "Ge 3.48 0.66 -0.66", "Ge 0.66 0.66 -3.48", "Ge 0.66 3.48 -0.66"]}], "search": {"charges_tried": [-4, -3, -2, -1, 0, 1, 2], "r2SCAN_relaxations_in_the_small_cell": 335, "r2SCAN_relaxations_in_the_main_cell": 10, "HSE06_relaxations": 2}, "host_crystal": {"lattice": "relaxed in r²SCAN", "primitive_cell_Å": ["0.0000 2.8377 -2.8377", "-2.8373 -2.8377 0.0000", "0.0000 2.8377 2.8377"], "atoms_Å": ["Ge -2.1280 0.7094 -2.1283", "Ge -0.7093 2.1283 2.1283"], "static_permittivity_in_r2SCAN_xx_yy_zz": [17.6, 17.6, 17.6], "supercells": {"small": {"atoms": 64, "nearest_image_Å": 11.3}, "main": {"atoms": 216, "nearest_image_Å": 17.0, "matrix": [[3, 6, 3], [3, 0, 3], [3, 0, -3]], "k_point": [0.23, -0.23, -0.25]}, "large": {"atoms": 440, "nearest_image_Å": 23.7}}}, "run_times": ["search of many r²SCAN relaxations, four at a time, in the small cell, 11 runs (64 to 65 atoms): 490 to 2,226 s each on 16 vCPUs (AMD EPYC).", "r²SCAN relaxation, in the main cell: 79 s on 32 vCPUs (AMD EPYC).", "r²SCAN relaxation, in the main cell, 10 runs: 7 to 13 s each on one H100.", "HSE06 band edges, in the primitive cell (2 atoms): 10 s on 32 vCPUs (AMD EPYC).", "r²SCAN band edges, in the primitive cell, 2 runs (2 atoms): 6 to 20 s each on 32 vCPUs (AMD EPYC).", "HSE06 relaxation, in the main cell, 3 runs: 16 to 20 s each on one H100.", "r²SCAN single point, in the main cell on 2×2×2 k-points: 239 s on 32 vCPUs (AMD EPYC).", "r²SCAN single point, in the main cell on 2×2×2 k-points, 4 runs: 11 to 12 s each on one H100.", "r²SCAN single point, in the main cell, 2 runs: 5 s each on one H100.", "r²SCAN relaxation, in the large cell, 3 runs: 14 to 24 s each on one H100."]}